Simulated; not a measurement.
{"formula": "In3UI2Br6", "space_group": "C2/m", "property": "effective masses", "method": {"name": "r²SCAN+U without spin–orbit coupling or phonons, as the bare bands' conductivity masses, averaged over each edge's carriers at 300 K", "program": "The DFT code and BoltzTraP2 26.3.1"}, "notes": ["A carrier's mass is the harmonic mean over directions.", "The distance to the next band is the least at one k-point, among the states within 0.1 eV of the edge.", "The masses are averaged over magnetic domains.", "The moments are held in their order, which a real crystal may have lost at 300 K. Another order, even of nearly the same energy, can halve or double a heavy mass.", "Values are capped at 50 mₑ. A heavier mass is only rough, and the interpolation's noise can make it far too light.", "These masses can depend strongly on the U, and with the same U two codes differed by a quarter in one of our tests. Real carriers in such a crystal may hop as small polarons, which are left out.", "In reality an actinide's 5f bands are much changed by spin–orbit coupling and by correlation, which are left out, so the figures for any edge that is made of them are only a rough guide.", "The remaining notes are on the crystal's structure and ground state.", "The ground state's moments on uranium are the spins alone, without the orbital moments that spin–orbit coupling brings. The real moments on uranium, and their order, may be quite different, or they may vanish.", "The ground state's two gaps alone don't show whether spin–orbit coupling has inverted the bands.", "In our tests on UO₂, CeO₂ and CeF₃, the gap in r²SCAN+U was about 1 to 3 eV too narrow (against the measured gaps in Chen and Kaltsoyannis, J. Phys. Chem. C 126, 11426, 2022; Lukens et al., Chemical Science, 2023; and Itoh et al., Journal of Luminescence, 2009).", "With spin–orbit coupling a gap in r²SCAN+U is usually too narrow, unless the bands are inverted, so it needn't be nearer the real one than the gap without.", "r²SCAN+U can choose the wrong magnetic order, or give one to a crystal that really has none."], "caution": "Some of these results are doubtful; see the notes after them.", "values": {"electron_mass_mₑ": 0.59, "electron_masses_by_direction_mₑ": {"at 15° from [10−1]": 0.28, "along b": 0.75, "at 31° from [101]": 7.0}, "electron_density_of_states_mass_mₑ": 1.8, "effective_density_of_conduction_states_at_300_K_per_cm3": 6e+19, "distance_to_the_next_conduction_band_of_its_spin_eV": 0.21, "hole_mass_mₑ": 33, "hole_masses_by_direction_mₑ": {"at 11° from a": 25, "along b": 29, "at 11° from the normal to the ab plane": "over 50"}, "hole_density_of_states_mass_mₑ": 13, "effective_density_of_valence_states_at_300_K_per_cm3": 1.1e+21, "distance_to_the_next_valence_band_of_its_spin_eV": 0.0}, "structure": {"cell": {"a": 16.552, "b": 8.344, "c": 6.602, "beta": 93.69}, "sites": [["In", "2a", 0, 0, 0], ["In", "4f", 0.25, 0.25, 0.5], ["U", "2d", 0, 0.5, 0.5], ["I", "4i", 0.1456, 0, 0.8039], ["Br", "4i", 0.3511, 0, 0.2523], ["Br", "8j", 0.0706, 0.2491, 0.2521]], "relaxed_in": "r²SCAN+U (U = 1 eV on uranium)", "starting_structure": "a calculated one from the Alexandria database"}, "ground_state": {"method": "r²SCAN+U", "program": "dft", "energy_above_hull_meV_per_atom": 87, "magnetic_order": "antiferromagnetic", "kind_of_order_is_decided_in_this_method": false}, "notes_on_the_results": {"notes": ["Spin–orbit coupling, which is left out, takes much of r²SCAN+U's gap, so the real masses may be far from these, and even several times lighter.", "Holes: 25.4 mₑ at 11° from a, 29.2 along b and 58 at 11° from the normal to the ab plane, with a harmonic mean of 33.0. Their density-of-states mass, with all bands and valleys, is 12.6 mₑ. At the edge's own wavevector, the next band of its spin lies 0.04 eV lower. Among the states within 0.1 eV of the edge, that vertical distance falls to zero.", "HSE06 puts a band edge in another valley, so the masses may differ from these.", "The gap of these bands, 0.21 eV, is well under HSE06's, 0.53, so a light band's mass is probably too light.", "The magnetic cell is twice as large as the crystal's primitive cell. That folds the bands, so the next band can be the same one, brought from another wavevector.", "The remaining notes are on the crystal's structure and ground state.", "The magnetic order is undecided, since the lowest states are too close to rank with confidence.", "The gap depends on the order: in r²SCAN+U and on the same k-points, another state, with a net moment of 3.0 μB per formula unit, has a gap that is 0.08 eV narrower."], "on_the_method": {"known_error": "We have no test on magnets or on bands as narrow as its holes', whose masses depend strongly on the functional and the U, and whose real carriers often hop as small polarons."}}, "run_times": {"this_property": ["r²SCAN+U single point with band energies, 7 runs (24 atoms, 48 k-points, spin-polarised): from 1.7 min (bands at 1 k-point) to 9.8 min (bands at 273 k-points) on 16 vCPUs, summing to 38 min.", "BoltzTraP2, band interpolation and Boltzmann transport (24 atoms, 10 bands, 738 irreducible k-points): 23 s on 4 vCPUs (AMD EPYC).", "Together these used 10 vCPU-hours."]}}